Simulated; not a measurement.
{"material": "amorphous ZnSnO₃", "defect": "interstitial Na", "method": "These results are calculated by density functional theory, in the hybrid HSE06 unless a key names another functional. The film is modelled by 6 periodic cells, with no surface, which were chosen from 8 for a low energy and a wide gap. First the learned potential PET-MAD-S 1.6 quenched them from the melt at about 60 K/ps, with springs to keep hot anions from pairing. r²SCAN then aged each by keeping whichever of over 100 local disturbances lowered it, and r²SCAN+rVV10 relaxed it to zero stress. Plain r²SCAN then relaxed its atoms once more. Each site is a random hollow of a cell. The film only relaxes about the defect, and isn't melted or annealed with it, so an impurity that was there during growth may be bonded otherwise. The search can move the defect by a bond or more, and to another place at each charge. Our plane-wave PAW DFT code relaxed each charge at fixed volume and spin, first in r²SCAN (500 eV) from distorted starts and from the neighbouring charges' structures, and then in HSE06 (450 eV) from the best of those, at the k-point (¼, ¼, ¼), with Γ too for the band edges. Spin–orbit coupling and zero-point motion are left out. Charged cells have Kumagai and Oba's correction, and vertical levels that of Gake et al., both in our own code, with the film's dielectric constants from perturbation theory in r²SCAN, at Γ in one to three of its cells.", "known_error": "In our tests, mostly on vacancies, H and main-group guests in oxides and nitrides, a site's thermodynamic level in HSE06 moved by 0.05 eV in VASP at the same structures (root mean square), by 0.2 in a cell four times as large, and by 0.2 with 60% more starts, which moved a mean of six sites by 0.1. Most hardly moved, and a few by 1 eV or more. Those starts moved HSE06's vertical levels by 0.4 eV, and formation energies in both HSE06 and r²SCAN by 0.2, apart from two sites in Si₃N₄. Where we compared them, HSE06's gaps of such cells lay from about 1.5 eV under measured ones (SiO₂ and AlN) to about 1 over (Nb₂O₅), so whether a level near an edge is in a real film's gap isn't settled.", "check_against_measurements": "In HSE06, eleven vertical levels in amorphous oxides were 0.9 eV from measured absorption, photoemission and detrapping energies (root mean square), which misses our bar of 0.6, though an absorption also has the attraction that these leave out. The error in a change was 1.2 eV, against 2.1 for predicting none. HSE06's thermodynamic levels in two silicate glasses failed against redox potentials in melts: under 80% of pairs were in order, and changes were worse than predicting none. A melt compensates each charge and these cells don't, and the errors follow the defect's charge, by about 1 eV for each unit.", "definitions": "A level is the Fermi level at which two relaxed charges are equal in energy, whatever barrier lies between them. A vertical level keeps the atoms of its first charge, and has no attraction between electron and hole. Each method's edges are its own highest filled and lowest empty levels of the same cell with nothing added. They can be tail states, and they and the film's own traps can lie on the miscoordinated atoms that a fast quench leaves. U is the level at which a charge gains an electron less that at which it loses one. It is given only at sites where every carrier is on or beside the defect, and the spin on the Na changes in both steps with no bond between anions made or broken, so its mean needn't be the difference of the mean levels. A carrier counts as spread if under about half of it lies in a sphere of 15 atoms' volume. So small a cell can't hold a shallow, hydrogen-like state. A state with no unpaired electron is spin-restricted. Each method has its own state of each charge, which is the lowest that it found, except that one with a spread carrier has to be 0.7 eV lower to count, and one with a carrier trapped elsewhere 0.5 eV. Charges that weren't tried can be lower, as the film itself can trap further carriers. A bond is any contact within 0.45 Å of the covalent radii's sum that no third atom bridges at over 80°. Formation energies have the Fermi level at the method's own valence edge, and exchange atoms with bcc Na. They leave out what the glass itself gained, where undoing the defect shows a gain. If the Na held all the change, its formal valence would be the charge.", "charges_tried": ["+1", "0"], "sites": 6, "levels": [{"charges": "+1/0", "above_valence_edge_in_hse06_ev": null, "below_conduction_edge_in_hse06_ev": null, "above_valence_edge_by_site_in_hse06_ev": [null, null, null, null, null, null], "notes_on_hse06": ["At all 6 sites there is no value, as a carrier is spread over the cell at charge 0."]}], "states_in_hse06": [{"charge": "+1", "sites_where_it_is_the_lowest_of_the_charges_tried_somewhere_in_the_gap": 6, "sites_by_unpaired_electrons": {"0": 6}, "bonds_of_the_added_Na": {"O": {"mean_number": 5.8, "mean_length_angstrom": 2.35}}, "formation_energy_in_r2scan_ev": {"mean": -2.89, "standard_deviation": 0.65, "sites": 6}}, {"charge": "0", "sites_by_where_its_carriers_lie": {"some spread over the cell": 6}, "sites_where_it_is_the_lowest_of_the_charges_tried_somewhere_in_the_gap": 0}], "film": {"cells": 6, "atoms_in_a_cell": {"O": 63, "Sn": 21, "Zn": 21}, "atoms_of_all_its_cells_by_number_of_bonds_in_r2scan": {"O": {"2": 3, "3": 251, "4": 124}, "Sn": {"4": 1, "5": 35, "6": 90}, "Zn": {"3": 5, "4": 87, "5": 31, "6": 3}}, "density_in_r2scan_rvv10_g_per_cm3": 6.31, "static_dielectric_constant_in_r2scan": 15.21, "electronic_dielectric_constant_in_r2scan": 4.31, "gap_in_hse06_ev": 2.5, "gap_in_r2scan_ev": 1.29, "cells_found_to_trap_one_hole_stably_with_nothing_added_in_hse06": "6 of 6", "level_of_that_hole_above_valence_edge_in_hse06_ev": {"mean": 0.72, "standard_deviation": 0.16, "sites": 6}, "cells_found_to_trap_one_electron_stably_with_nothing_added_in_hse06": "0 of 6"}, "run_times": ["a batch of r²SCAN relaxations in our DFT code, 46 runs (105 to 106 atoms): 14 to 733 s each on 16 vCPUs (AMD EPYC).", "a batch of r²SCAN single points in our DFT code, 6 runs (105 atoms): 11 to 14 s each on 16 vCPUs (AMD EPYC).", "a batch of HSE06 relaxations in our DFT code, 24 runs (105 to 106 atoms): 75 to 853 s each on 16 vCPUs (AMD EPYC).", "a batch of HSE06 single points in our DFT code, 6 runs (105 atoms): 33 to 40 s each on 16 vCPUs (AMD EPYC)."]}